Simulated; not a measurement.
{"formula": "CaPt2Zn9", "space_group": "I4_1/amd", "property": "plasma frequency and Fermi velocity", "method": {"name": "r²SCAN", "program": "The DFT code and BoltzTraP2 26.3.1", "known_error": "In our tests on 28 metals, its plasma frequencies missed the measured ones by 13% in the median and were mostly too high, most of all in the magnets Fe and FeSn, at 1.7 and 2.6 times the measured."}, "notes": ["BoltzTraP2 interpolated the bands from 2615 irreducible k-points. The sums over the Fermi surface are at 300 K, without spin–orbit coupling. The plasma frequency is Drude's, unscreened. All electrons are taken to have one mean free path λ, which isn't calculated. Correlations that make electrons heavier are left out."], "structure": {"origin_choice": 2, "cell": {"a": 10.508, "c": 6.899}, "sites": [["Ca", "4a", 0, 0.75, 0.125], ["Pt", "8d", 0, 0, 0.5], ["Zn", "4b", 0, 0.25, 0.375], ["Zn", "32i", 0.1219, 0.041, 0.1795]], "relaxed_in": "r²SCAN", "starting_structure": "a calculated one from the Alexandria database"}, "values": {"plasma_frequency_eV": 3.75, "rms_fermi_velocity_1e5_m_per_s": 4.06, "resistivity_times_mean_free_path_1e-16_ohm_m2": 16.3, "lowest_plasma_frequency_eV": 3.68, "highest_plasma_frequency_eV": 3.88, "resistivity_times_mean_free_path_along_best_axis_1e-16_ohm_m2": 15.4, "resistivity_times_mean_free_path_along_worst_axis_1e-16_ohm_m2": 16.8}, "ground_state": {"method": "r²SCAN", "program": "dft", "energy_above_hull_meV_per_atom": 10, "magnetic_order": "none"}, "notes_on_the_results": {"notes": ["The plasma frequency is 3.68 eV in the ab plane and 3.88 along c, with a root mean square of 3.75. On their own k-mesh, these sums have 0.52 states per eV and atom at the Fermi level.", "The resistivity times λ is 16.8 × 10⁻¹⁶ Ω m² in the ab plane and 15.4 along c, with a harmonic mean of 16.3."]}, "run_times": {"this_property": ["r²SCAN single point with band energies, 13 runs (24 atoms, 160 k-points): from 24 s (bands at 71 k-points) to 2.6 min (bands at 943 k-points) on 16 vCPUs, summing to 18 min.", "BoltzTraP2, band interpolation and Boltzmann transport, 6 runs (24 atoms, 8 bands): from 4 s (36 irreducible k-points) to 68 s (2,615 irreducible k-points) on 4 vCPUs (AMD EPYC), summing to 1.9 min.", "Together these used 4.8 vCPU-hours."]}}